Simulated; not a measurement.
{"formula": "C2H6CdCl2N10", "space_group": "P2_1/c", "property": "spin–orbit splittings at the band edges", "method": {"name": "r²SCAN with spin–orbit coupling", "program": "dft", "known_error": "In our tests on 11 semiconductors with no atom heavier than tellurium, r²SCAN's split-off energies were typically 5% under the measured ones (in Carrier and Wei, arXiv:cond-mat/0403409), while its gaps are usually too narrow, and its spin splittings have had only one test against measurement (Sakano et al., arXiv:1205.3005)."}, "notes": ["The bands, and so the gap, were made self-consistent with spin–orbit coupling, with no atom moved.", "The crystal has an inversion, which with time reversal keeps every level twofold, so no band's spins are split.", "Coordinates of k are in the reciprocal axes of the conventional cell.", "The remaining notes are on the crystal's structure and ground state.", "The gap in r²SCAN+rVV10 is typically 20 to 30% too narrow, by our tests."], "structure": {"cell": {"a": 3.677, "b": 16.518, "c": 8.301, "beta": 109.66}, "sites": [["Cd", "2a", 0, 0, 0], ["C", "4e", 0.3795, 0.1544, 0.2846], ["N", "4e", 0.0522, 0.6924, 0.4497], ["N", "4e", 0.0858, 0.2421, 0.6301], ["N", "4e", 0.1182, 0.1266, 0.1396], ["N", "4e", 0.3577, 0.236, 0.2779], ["N", "4e", 0.3954, 0.6101, 0.0866], ["H", "4e", 0.1902, 0.6378, -0.0118], ["H", "4e", 0.3564, 0.5514, 0.1126], ["H", "4e", 0.5283, 0.2218, 0.8617], ["Cl", "4e", 0.3407, 0.0552, 0.7906]], "relaxed_in": "r²SCAN+rVV10", "starting_structure": "a measured one from the Crystallography Open Database"}, "values": {"r²SCAN_gap_without_the_coupling_eV": 4.26, "r²SCAN_gap_with_the_coupling_eV": 4.26, "valence_top_at": "near k = (0.47, 0, 0.11)", "conduction_bottom_at": "Γ", "valence_spin_splitting_meV": 0, "valence_spin_splitting_coefficient_α_eV_Å": 0, "conduction_spin_splitting_meV": 0, "conduction_spin_splitting_coefficient_α_eV_Å": 0}, "ground_state": {"method": "r²SCAN+rVV10", "program": "dft", "energy_above_hull_meV_per_atom": 198, "magnetic_order": "none"}, "notes_on_the_results": {"notes": ["Without the coupling, neither edge is a threefold level that lies clear of the other bands, so no split-off energy is given."]}, "run_times": {"this_property": ["r²SCAN single point (42 atoms, 20 k-points): 19 s on 4 vCPUs (AMD EPYC).", "r²SCAN single point (42 atoms, 80 k-points): 12 s on 16 vCPUs (AMD EPYC).", "r²SCAN single point with band energies, 3 runs (42 atoms, 20 k-points): from 9 s (bands at 17 k-points) to 20 s (bands at 75 k-points) on 16 vCPUs (AMD EPYC), summing to 48 s.", "r²SCAN+SOC single point with band energies (42 atoms, 20 k-points, with a search for the band edges over many further k-points): 35 s on 16 vCPUs (AMD EPYC).", "Together these used 27 vCPU-minutes."]}}